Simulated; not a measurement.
{"series": "A molecule breaks one of a surface atom's bonds (the etchant: H₂O; the surface: β-Si₃N₄(0001) with 6.0 NH₂ and 6.0 NH per nm²; the site: 1; the bond: to *NH (a back bond); the atom's end groups: F; the atom's bonds to the solid: 3)", "what_changes": "the proton's relay", "about": "These values are gathered from the members' own records, and the series may have further members that aren't given here. A pair of members is compared in the methods that have both. The methods disagree on it if two put it in opposite orders, each by more than any stated margin, and it's otherwise too close to tell if one is within that margin. Signs are counted likewise. A percentage is null where the mean size is within the margin. Agreement between methods doesn't show that they're right.", "quantities": [{"quantity": "the barrier from the lowest earlier minimum on the surface to the saddle, in eV", "methods_and_checks": ["Plane-wave PAW DFT on slabs in the DFT code, with no zero-point terms. A learned potential proposed the structures, r²SCAN+rVV10 converged them, and any other method is a single point on those. Where 17 saddles from the same search were set against experiments, mostly for small molecules on silicon and metals, r²SCAN+rVV10's energy from the gas was off by 0.38 eV on average (70% of their mean size), and too low in 16. Against seven measured activation energies of eliminations from silanes, halodisilanes and germanes in the gas, r²SCAN+rVV10 with zero-point terms was off by 0.18 eV on average (8%), and missed our mark on the changes between like reactions (0.28 eV off, or about 100% of their mean size). On those molecules ωB97M-V (7%) and CCSD(T) (5%) met our marks. The highest step of one atom's removal didn't predict the measured activation energies of eight whole etches of Si and SiO₂, and missed our mark. Three of those, all by halogens or their atoms, had a stage for which no path to a stable product was found, and the other five were off by 0.8 eV on average (about 80%). RPBE has no dispersion term, so can put a state that dispersion binds, as it does a large adsorbed molecule, far too high. The methods' agreement is therefore also counted without it. A value “on a cluster” is a hybrid's on the slab, corrected to the named method on a cluster that is cut from it, and so isn't independent of that hybrid's."], "members": [{"member": "H₂O", "note": "Its own record lists a doubt. The bond may stay as a dative one, so this is an addition across it.", "r²SCAN+rVV10": 1.67, "CCSD(T) on a cluster": 1.86, "HSE06-D3(BJ)": 1.83, "rev-vdW-DF2": 1.69, "RPBE": 2.15, "ωB97M-V": 1.77}, {"member": "none", "note": "Its own record lists a doubt. The bond may stay as a dative one, so this is an addition across it.", "r²SCAN+rVV10": 1.75, "CCSD(T) on a cluster": 1.96, "HSE06-D3(BJ)": 1.81, "rev-vdW-DF2": 1.69, "RPBE": 2.02, "ωB97M-V": 1.89}], "agreement": {"margin": 0.03, "all methods but CCSD(T) on a cluster and RPBE": {"on_each_member's_sign": {"agree": 2, "disagree": 0}, "on_each_pair's_order": {"agree": 0, "disagree": 0, "too_close_to_tell": 1}}, "all methods": {"on_each_member's_sign": {"agree": 2, "disagree": 0}, "on_each_pair's_order": {"agree": 0, "disagree": 1}}, "HSE06-D3(BJ) against r²SCAN+rVV10": {"on_each_member's_sign": {"agree": 2, "disagree": 0}, "on_each_pair's_order": {"agree": 0, "disagree": 0, "too_close_to_tell": 1}, "mean_difference": 0.11, "mean_absolute_difference_as_percent_of_the_mean_size": 6.4, "mean_absolute_difference_in_changes_between_members_as_percent_of_their_mean_size": 125.0}, "rev-vdW-DF2 against r²SCAN+rVV10": {"on_each_member's_sign": {"agree": 2, "disagree": 0}, "on_each_pair's_order": {"agree": 0, "disagree": 0, "too_close_to_tell": 1}, "mean_difference": -0.02, "mean_absolute_difference_as_percent_of_the_mean_size": 2.3, "mean_absolute_difference_in_changes_between_members_as_percent_of_their_mean_size": 100.0}, "ωB97M-V against r²SCAN+rVV10": {"on_each_member's_sign": {"agree": 2, "disagree": 0}, "on_each_pair's_order": {"agree": 1, "disagree": 0}, "mean_difference": 0.12, "mean_absolute_difference_as_percent_of_the_mean_size": 7.0, "mean_absolute_difference_in_changes_between_members_as_percent_of_their_mean_size": 50.0}, "CCSD(T) on a cluster against r²SCAN+rVV10": {"on_each_member's_sign": {"agree": 2, "disagree": 0}, "on_each_pair's_order": {"agree": 1, "disagree": 0}, "mean_difference": 0.2, "mean_absolute_difference_as_percent_of_the_mean_size": 11.7, "mean_absolute_difference_in_changes_between_members_as_percent_of_their_mean_size": 25.0}, "RPBE against r²SCAN+rVV10": {"on_each_member's_sign": {"agree": 2, "disagree": 0}, "on_each_pair's_order": {"agree": 0, "disagree": 1}, "mean_difference": 0.375, "mean_absolute_difference_as_percent_of_the_mean_size": 21.9, "mean_absolute_difference_in_changes_between_members_as_percent_of_their_mean_size": 262.5}}}, {"quantity": "the largest rise on the whole way from the reactants to the products, any desorption included, in eV", "methods_and_checks": ["Plane-wave PAW DFT on slabs in the DFT code, with no zero-point terms. A learned potential proposed the structures, r²SCAN+rVV10 converged them, and any other method is a single point on those. Where 17 saddles from the same search were set against experiments, mostly for small molecules on silicon and metals, r²SCAN+rVV10's energy from the gas was off by 0.38 eV on average (70% of their mean size), and too low in 16. Against seven measured activation energies of eliminations from silanes, halodisilanes and germanes in the gas, r²SCAN+rVV10 with zero-point terms was off by 0.18 eV on average (8%), and missed our mark on the changes between like reactions (0.28 eV off, or about 100% of their mean size). On those molecules ωB97M-V (7%) and CCSD(T) (5%) met our marks. The highest step of one atom's removal didn't predict the measured activation energies of eight whole etches of Si and SiO₂, and missed our mark. Three of those, all by halogens or their atoms, had a stage for which no path to a stable product was found, and the other five were off by 0.8 eV on average (about 80%). RPBE has no dispersion term, so can put a state that dispersion binds, as it does a large adsorbed molecule, far too high. The methods' agreement is therefore also counted without it. A value “on a cluster” is a hybrid's on the slab, corrected to the named method on a cluster that is cut from it, and so isn't independent of that hybrid's."], "members": [{"member": "H₂O", "note": "Its own record lists a doubt. The bond may stay as a dative one, so this is an addition across it.", "r²SCAN+rVV10": 1.67, "CCSD(T) on a cluster": 1.86, "HSE06-D3(BJ)": 1.83, "rev-vdW-DF2": 1.69, "RPBE": 2.15, "ωB97M-V": 1.77}, {"member": "none", "note": "Its own record lists a doubt. The bond may stay as a dative one, so this is an addition across it.", "r²SCAN+rVV10": 1.75, "CCSD(T) on a cluster": 1.96, "HSE06-D3(BJ)": 1.81, "rev-vdW-DF2": 1.69, "RPBE": 2.02, "ωB97M-V": 1.89}], "agreement": {"margin": 0.03, "all methods but CCSD(T) on a cluster and RPBE": {"on_each_member's_sign": {"agree": 2, "disagree": 0}, "on_each_pair's_order": {"agree": 0, "disagree": 0, "too_close_to_tell": 1}}, "all methods": {"on_each_member's_sign": {"agree": 2, "disagree": 0}, "on_each_pair's_order": {"agree": 0, "disagree": 1}}, "HSE06-D3(BJ) against r²SCAN+rVV10": {"on_each_member's_sign": {"agree": 2, "disagree": 0}, "on_each_pair's_order": {"agree": 0, "disagree": 0, "too_close_to_tell": 1}, "mean_difference": 0.11, "mean_absolute_difference_as_percent_of_the_mean_size": 6.4, "mean_absolute_difference_in_changes_between_members_as_percent_of_their_mean_size": 125.0}, "rev-vdW-DF2 against r²SCAN+rVV10": {"on_each_member's_sign": {"agree": 2, "disagree": 0}, "on_each_pair's_order": {"agree": 0, "disagree": 0, "too_close_to_tell": 1}, "mean_difference": -0.02, "mean_absolute_difference_as_percent_of_the_mean_size": 2.3, "mean_absolute_difference_in_changes_between_members_as_percent_of_their_mean_size": 100.0}, "ωB97M-V against r²SCAN+rVV10": {"on_each_member's_sign": {"agree": 2, "disagree": 0}, "on_each_pair's_order": {"agree": 1, "disagree": 0}, "mean_difference": 0.12, "mean_absolute_difference_as_percent_of_the_mean_size": 7.0, "mean_absolute_difference_in_changes_between_members_as_percent_of_their_mean_size": 50.0}, "CCSD(T) on a cluster against r²SCAN+rVV10": {"on_each_member's_sign": {"agree": 2, "disagree": 0}, "on_each_pair's_order": {"agree": 1, "disagree": 0}, "mean_difference": 0.2, "mean_absolute_difference_as_percent_of_the_mean_size": 11.7, "mean_absolute_difference_in_changes_between_members_as_percent_of_their_mean_size": 25.0}, "RPBE against r²SCAN+rVV10": {"on_each_member's_sign": {"agree": 2, "disagree": 0}, "on_each_pair's_order": {"agree": 0, "disagree": 1}, "mean_difference": 0.375, "mean_absolute_difference_as_percent_of_the_mean_size": 21.9, "mean_absolute_difference_in_changes_between_members_as_percent_of_their_mean_size": 262.5}}}, {"quantity": "the saddle's energy from the gas, in eV", "methods_and_checks": ["Plane-wave PAW DFT on slabs in the DFT code, with no zero-point terms. A learned potential proposed the structures, r²SCAN+rVV10 converged them, and any other method is a single point on those. Where 17 saddles from the same search were set against experiments, mostly for small molecules on silicon and metals, r²SCAN+rVV10's energy from the gas was off by 0.38 eV on average (70% of their mean size), and too low in 16. Against seven measured activation energies of eliminations from silanes, halodisilanes and germanes in the gas, r²SCAN+rVV10 with zero-point terms was off by 0.18 eV on average (8%), and missed our mark on the changes between like reactions (0.28 eV off, or about 100% of their mean size). On those molecules ωB97M-V (7%) and CCSD(T) (5%) met our marks. The highest step of one atom's removal didn't predict the measured activation energies of eight whole etches of Si and SiO₂, and missed our mark. Three of those, all by halogens or their atoms, had a stage for which no path to a stable product was found, and the other five were off by 0.8 eV on average (about 80%). RPBE has no dispersion term, so can put a state that dispersion binds, as it does a large adsorbed molecule, far too high. The methods' agreement is therefore also counted without it. A value “on a cluster” is a hybrid's on the slab, corrected to the named method on a cluster that is cut from it, and so isn't independent of that hybrid's."], "members": [{"member": "H₂O", "note": "Its own record lists a doubt. The bond may stay as a dative one, so this is an addition across it.", "r²SCAN+rVV10": 0.67, "CCSD(T) on a cluster": 0.98, "HSE06-D3(BJ)": 0.91, "rev-vdW-DF2": 0.8, "RPBE": 1.8, "ωB97M-V": 0.87}, {"member": "none", "note": "Its own record lists a doubt. The bond may stay as a dative one, so this is an addition across it.", "r²SCAN+rVV10": 1.21, "CCSD(T) on a cluster": 1.49, "HSE06-D3(BJ)": 1.32, "rev-vdW-DF2": 1.24, "RPBE": 1.96, "ωB97M-V": 1.41}], "agreement": {"margin": 0.03, "all methods but CCSD(T) on a cluster and RPBE": {"on_each_member's_sign": {"agree": 2, "disagree": 0}, "on_each_pair's_order": {"agree": 1, "disagree": 0}}, "all methods": {"on_each_member's_sign": {"agree": 2, "disagree": 0}, "on_each_pair's_order": {"agree": 1, "disagree": 0}}, "HSE06-D3(BJ) against r²SCAN+rVV10": {"on_each_member's_sign": {"agree": 2, "disagree": 0}, "on_each_pair's_order": {"agree": 1, "disagree": 0}, "mean_difference": 0.175, "mean_absolute_difference_as_percent_of_the_mean_size": 18.6, "mean_absolute_difference_in_changes_between_members_as_percent_of_their_mean_size": 24.1}, "rev-vdW-DF2 against r²SCAN+rVV10": {"on_each_member's_sign": {"agree": 2, "disagree": 0}, "on_each_pair's_order": {"agree": 1, "disagree": 0}, "mean_difference": 0.08, "mean_absolute_difference_as_percent_of_the_mean_size": 8.5, "mean_absolute_difference_in_changes_between_members_as_percent_of_their_mean_size": 18.5}, "ωB97M-V against r²SCAN+rVV10": {"on_each_member's_sign": {"agree": 2, "disagree": 0}, "on_each_pair's_order": {"agree": 1, "disagree": 0}, "mean_difference": 0.2, "mean_absolute_difference_as_percent_of_the_mean_size": 21.3, "mean_absolute_difference_in_changes_between_members_as_percent_of_their_mean_size": 0.0}, "CCSD(T) on a cluster against r²SCAN+rVV10": {"on_each_member's_sign": {"agree": 2, "disagree": 0}, "on_each_pair's_order": {"agree": 1, "disagree": 0}, "mean_difference": 0.295, "mean_absolute_difference_as_percent_of_the_mean_size": 31.4, "mean_absolute_difference_in_changes_between_members_as_percent_of_their_mean_size": 5.6}, "RPBE against r²SCAN+rVV10": {"on_each_member's_sign": {"agree": 2, "disagree": 0}, "on_each_pair's_order": {"agree": 1, "disagree": 0}, "mean_difference": 0.94, "mean_absolute_difference_as_percent_of_the_mean_size": 100.0, "mean_absolute_difference_in_changes_between_members_as_percent_of_their_mean_size": 70.4}}}, {"quantity": "the adsorption energy, in eV", "methods_and_checks": ["Plane-wave PAW DFT on slabs in the DFT code, with no zero-point terms. A learned potential proposed the structures, r²SCAN+rVV10 converged them, and any other method is a single point on those. Where 17 saddles from the same search were set against experiments, mostly for small molecules on silicon and metals, r²SCAN+rVV10's energy from the gas was off by 0.38 eV on average (70% of their mean size), and too low in 16. Against seven measured activation energies of eliminations from silanes, halodisilanes and germanes in the gas, r²SCAN+rVV10 with zero-point terms was off by 0.18 eV on average (8%), and missed our mark on the changes between like reactions (0.28 eV off, or about 100% of their mean size). On those molecules ωB97M-V (7%) and CCSD(T) (5%) met our marks. The highest step of one atom's removal didn't predict the measured activation energies of eight whole etches of Si and SiO₂, and missed our mark. Three of those, all by halogens or their atoms, had a stage for which no path to a stable product was found, and the other five were off by 0.8 eV on average (about 80%). RPBE has no dispersion term, so can put a state that dispersion binds, as it does a large adsorbed molecule, far too high. The methods' agreement is therefore also counted without it. A value “on a cluster” is a hybrid's on the slab, corrected to the named method on a cluster that is cut from it, and so isn't independent of that hybrid's."], "members": [{"member": "H₂O", "note": "Its own record lists a doubt. The bond may stay as a dative one, so this is an addition across it.", "r²SCAN+rVV10": -1.0, "CCSD(T) on a cluster": -0.88, "HSE06-D3(BJ)": -0.92, "rev-vdW-DF2": -0.89, "RPBE": -0.35, "ωB97M-V": -0.9}, {"member": "none", "note": "Its own record lists a doubt. The bond may stay as a dative one, so this is an addition across it.", "r²SCAN+rVV10": -0.54, "CCSD(T) on a cluster": -0.47, "HSE06-D3(BJ)": -0.48, "rev-vdW-DF2": -0.45, "RPBE": -0.06, "ωB97M-V": -0.48}], "agreement": {"margin": 0.03, "all methods but CCSD(T) on a cluster and RPBE": {"on_each_member's_sign": {"agree": 2, "disagree": 0}, "on_each_pair's_order": {"agree": 1, "disagree": 0}}, "all methods": {"on_each_member's_sign": {"agree": 2, "disagree": 0}, "on_each_pair's_order": {"agree": 1, "disagree": 0}}, "HSE06-D3(BJ) against r²SCAN+rVV10": {"on_each_member's_sign": {"agree": 2, "disagree": 0}, "on_each_pair's_order": {"agree": 1, "disagree": 0}, "mean_difference": 0.07, "mean_absolute_difference_as_percent_of_the_mean_size": 9.1, "mean_absolute_difference_in_changes_between_members_as_percent_of_their_mean_size": 4.3}, "rev-vdW-DF2 against r²SCAN+rVV10": {"on_each_member's_sign": {"agree": 2, "disagree": 0}, "on_each_pair's_order": {"agree": 1, "disagree": 0}, "mean_difference": 0.1, "mean_absolute_difference_as_percent_of_the_mean_size": 13.0, "mean_absolute_difference_in_changes_between_members_as_percent_of_their_mean_size": 4.3}, "ωB97M-V against r²SCAN+rVV10": {"on_each_member's_sign": {"agree": 2, "disagree": 0}, "on_each_pair's_order": {"agree": 1, "disagree": 0}, "mean_difference": 0.08, "mean_absolute_difference_as_percent_of_the_mean_size": 10.4, "mean_absolute_difference_in_changes_between_members_as_percent_of_their_mean_size": 8.7}, "CCSD(T) on a cluster against r²SCAN+rVV10": {"on_each_member's_sign": {"agree": 2, "disagree": 0}, "on_each_pair's_order": {"agree": 1, "disagree": 0}, "mean_difference": 0.095, "mean_absolute_difference_as_percent_of_the_mean_size": 12.3, "mean_absolute_difference_in_changes_between_members_as_percent_of_their_mean_size": 10.9}, "RPBE against r²SCAN+rVV10": {"on_each_member's_sign": {"agree": 2, "disagree": 0}, "on_each_pair's_order": {"agree": 1, "disagree": 0}, "mean_difference": 0.565, "mean_absolute_difference_as_percent_of_the_mean_size": 73.4, "mean_absolute_difference_in_changes_between_members_as_percent_of_their_mean_size": 37.0}}}, {"quantity": "the reaction energy, in eV", "methods_and_checks": ["Plane-wave PAW DFT on slabs in the DFT code, with no zero-point terms. A learned potential proposed the structures, r²SCAN+rVV10 converged them, and any other method is a single point on those. Where 17 saddles from the same search were set against experiments, mostly for small molecules on silicon and metals, r²SCAN+rVV10's energy from the gas was off by 0.38 eV on average (70% of their mean size), and too low in 16. Against seven measured activation energies of eliminations from silanes, halodisilanes and germanes in the gas, r²SCAN+rVV10 with zero-point terms was off by 0.18 eV on average (8%), and missed our mark on the changes between like reactions (0.28 eV off, or about 100% of their mean size). On those molecules ωB97M-V (7%) and CCSD(T) (5%) met our marks. The highest step of one atom's removal didn't predict the measured activation energies of eight whole etches of Si and SiO₂, and missed our mark. Three of those, all by halogens or their atoms, had a stage for which no path to a stable product was found, and the other five were off by 0.8 eV on average (about 80%). RPBE has no dispersion term, so can put a state that dispersion binds, as it does a large adsorbed molecule, far too high. The methods' agreement is therefore also counted without it. A value “on a cluster” is a hybrid's on the slab, corrected to the named method on a cluster that is cut from it, and so isn't independent of that hybrid's. A relay comes back unchanged, so it can't change this energy. Any differences here only show which forms of the surface and the product each case's search found."], "members": [{"member": "H₂O", "note": "Its own record lists a doubt. The bond may stay as a dative one, so this is an addition across it.", "r²SCAN+rVV10": 0.54, "CCSD(T) on a cluster": 0.68, "HSE06-D3(BJ)": 0.65, "rev-vdW-DF2": 0.61, "RPBE": 1.24, "ωB97M-V": 0.64}, {"member": "none", "note": "Its own record lists a doubt. The bond may stay as a dative one, so this is an addition across it.", "r²SCAN+rVV10": 0.54, "CCSD(T) on a cluster": 0.68, "HSE06-D3(BJ)": 0.65, "rev-vdW-DF2": 0.61, "RPBE": 1.23, "ωB97M-V": 0.64}], "agreement": {"margin": 0.03, "all methods but CCSD(T) on a cluster and RPBE": {"on_each_member's_sign": {"agree": 2, "disagree": 0}, "on_each_pair's_order": {"agree": 0, "disagree": 0, "too_close_to_tell": 1}}, "all methods": {"on_each_member's_sign": {"agree": 2, "disagree": 0}, "on_each_pair's_order": {"agree": 0, "disagree": 0, "too_close_to_tell": 1}}, "HSE06-D3(BJ) against r²SCAN+rVV10": {"on_each_member's_sign": {"agree": 2, "disagree": 0}, "on_each_pair's_order": {"agree": 0, "disagree": 0, "too_close_to_tell": 1}, "mean_difference": 0.11, "mean_absolute_difference_as_percent_of_the_mean_size": 20.4, "mean_absolute_difference_in_changes_between_members_as_percent_of_their_mean_size": null}, "rev-vdW-DF2 against r²SCAN+rVV10": {"on_each_member's_sign": {"agree": 2, "disagree": 0}, "on_each_pair's_order": {"agree": 0, "disagree": 0, "too_close_to_tell": 1}, "mean_difference": 0.07, "mean_absolute_difference_as_percent_of_the_mean_size": 13.0, "mean_absolute_difference_in_changes_between_members_as_percent_of_their_mean_size": null}, "ωB97M-V against r²SCAN+rVV10": {"on_each_member's_sign": {"agree": 2, "disagree": 0}, "on_each_pair's_order": {"agree": 0, "disagree": 0, "too_close_to_tell": 1}, "mean_difference": 0.1, "mean_absolute_difference_as_percent_of_the_mean_size": 18.5, "mean_absolute_difference_in_changes_between_members_as_percent_of_their_mean_size": null}, "CCSD(T) on a cluster against r²SCAN+rVV10": {"on_each_member's_sign": {"agree": 2, "disagree": 0}, "on_each_pair's_order": {"agree": 0, "disagree": 0, "too_close_to_tell": 1}, "mean_difference": 0.14, "mean_absolute_difference_as_percent_of_the_mean_size": 25.9, "mean_absolute_difference_in_changes_between_members_as_percent_of_their_mean_size": null}, "RPBE against r²SCAN+rVV10": {"on_each_member's_sign": {"agree": 2, "disagree": 0}, "on_each_pair's_order": {"agree": 0, "disagree": 0, "too_close_to_tell": 1}, "mean_difference": 0.695, "mean_absolute_difference_as_percent_of_the_mean_size": 128.7, "mean_absolute_difference_in_changes_between_members_as_percent_of_their_mean_size": null}}}]}